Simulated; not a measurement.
{"material": "amorphous Sc₀.₉Hf₀.₁O₁.₅₅ on monolayer MoS₂", "family": "amorphous insulators on monolayer channels", "design": {"channel": "MoS2", "host": "Sc", "guest": "Hf", "share": 0.1, "nitrogen": 0}, "what": "one periodic stack of amorphous Sc₀.₉Hf₀.₁O₁.₅₅ and monolayer MoS₂, with two interfaces", "formula": "Hf5Mo12Sc42H8O77S24", "method": "A stack is periodic, with one perfect trigonal prismatic sheet of 12 formula units between the two faces of a film of the insulator. The film was melted and quenched alone by the learned potential PET-MAD, with every mass set to 25 u, and four hydrogens on each face, which extra anions balance (two H₂O in an oxide). Restraints kept it within 21 Å, the anions apart, and each hydrogen on an anion near its face. That potential, with D3's dispersion, laid the sheet on the film and set the stack's height. Then r²SCAN+rVV10 relaxed its atoms for up to about eight steps at Γ, and r²SCAN at one other k-point lined up the sheet and the film's middle by the potentials at their atoms. The insulator's edges are medians over 6 cells of the glass alone, which PET-MAD quenched and r²SCAN relaxed. They are from PBE0 with 1/ε∞ of exact exchange, in one snapshot of PET-MAD's zero-point and 300 K vibrations. The sheet is cut from the 2H crystal, as r²SCAN+rVV10 relaxes that. Its edges are the free sheet's in HSE06, each moved as spin–orbit coupling moves r²SCAN's. The code is our DFT code, but for the crystal, the spin–orbit shifts and the glass's ε∞, which are VASP's.", "check_against_measurements": {"summary": "This method failed its check, against 20 barriers for holes by photoemission on MoS₂ and WS₂ of one or more layers. A change of insulator was 1.31 eV off (root mean square), where 0.5 was allowed and predicting no change gives 1.28. The values were 1.0 eV off, and the worst, one each of TiO₂ and ZnO, 2.5 eV. Three changes of channel on silica were 0.95 eV off, against 0.57. Six conduction edges by internal photoemission were from 0.4 eV too low to 1.4 eV too high. These figures are from before hydrogen was tethered to the anions in the melt. The channel's gap, which the barrier for electrons subtracts, is unchecked, as are the density, the permittivity and the bonds.", "properties": {}}, "caveats": ["The barriers rest on the dipoles of the film's faces, which the potential and the assumed amount of hydrogen set, and the standard errors leave that out. The potential feels no long-range field, and nothing keeps a film unpolarised. So a stack's barriers are for the film's middle, between faces whose own can differ by 2 eV. An insulator that is grown on a sheet may meet it quite differently, and its screening of the sheet's gap isn't included.", "A stack has a gap if r²SCAN gives it over 0.3 eV at its one k-point. The others are averaged in, and the mean is unsound if they are the majority.", "By our own rule, a cell is partly crystallised if its cations' strongest Bragg peak is over half a perfect crystal's. Glassy ones have 0.15 to 0.4 of it, and some lie between.", "The hybrid's gaps of these glasses can miss those of real films by about 2 eV either way. Silica's is 9.9 eV against a measured 8.9 (Afanas'ev and Stesmans, 2000).", "The quick quench leaves defects in some films, such as molecules of water, or silicon with under four anions."], "this_stack": {"electron_barrier_ev": 2.718, "hole_barrier_ev": 1.041, "r2scan_gap_at_one_k_point_ev": 2.026}, "mean_of_all_stacks": {"electron_barrier_ev": 2.946, "hole_barrier_ev": 0.813, "percent_with_a_gap": 100.0}, "partly_crystallised": false, "strongest_bragg_peak_of_the_cations": 0.258, "closest_pair_across_without_hydrogen": {"atoms": "S–O", "angstrom": 2.89}, "hydrogens_on_no_anion": 0, "oxygens_with_two_or_more_hydrogens": 0, "quench_ps": 14.1, "structure_from_learned_potential": {"lattice_angstrom": [[11.0, 0.0, 0.0], [-5.5, 9.526, 0.0], [0.0, 0.0, 23.468]], "sites_fractional": [["Mo", 0.1603, 0.6577, 0.0625], ["S", 0.8253, 0.3246, 0.9959], ["S", 0.8252, 0.3258, 0.1286], ["Mo", 0.3228, 0.9893, 0.0616], ["S", 0.9931, 0.6585, 0.9962], ["S", 0.9936, 0.6599, 0.1274], ["Mo", 0.1575, 0.1602, 0.0632], ["S", 0.8225, 0.8272, 0.9984], ["S", 0.826, 0.8251, 0.1306], ["Mo", 0.3243, 0.4914, 0.0639], ["S", 0.9893, 0.1575, 0.9975], ["S", 0.993, 0.161, 0.1301], ["Mo", 0.4926, 0.8259, 0.0648], ["S", 0.1593, 0.4912, 0.9965], ["S", 0.1576, 0.4918, 0.1297], ["Mo", 0.4894, 0.3246, 0.0615], ["S", 0.1557, 0.9938, 0.9971], ["S", 0.1581, 0.9923, 0.1286], ["Mo", 0.6579, 0.659, 0.0644], ["S", 0.3233, 0.3262, 0.9962], ["S", 0.3251, 0.3245, 0.1292], ["Mo", 0.8246, 0.9929, 0.065], ["S", 0.4925, 0.6602, 0.9994], ["S", 0.4908, 0.658, 0.1309], ["Mo", 0.6587, 0.1579, 0.0627], ["S", 0.3287, 0.8234, 0.997], ["S", 0.3237, 0.8255, 0.1295], ["Mo", 0.8245, 0.491, 0.062], ["S", 0.4916, 0.1568, 0.9957], ["S", 0.4869, 0.1555, 0.1259], ["Mo", 0.9906, 0.8257, 0.0626], ["S", 0.658, 0.4938, 0.9963], ["S", 0.6556, 0.4889, 0.1284], ["Mo", 0.9919, 0.3255, 0.063], ["S", 0.6588, 0.9906, 0.9977], ["S", 0.6575, 0.994, 0.131], ["O", 0.2, 0.647, 0.3898], ["O", 0.7746, 0.6635, 0.5567], ["O", 0.5338, 0.5565, 0.6513], ["O", 0.3896, 0.9589, 0.2967], ["Sc", 0.5657, 0.81, 0.476], ["Sc", 0.7416, 0.0678, 0.3668], ["O", 0.7005, 0.8997, 0.8556], ["O", 0.4555, 0.7169, 0.4043], ["Sc", 0.0183, 0.6837, 0.8606], ["O", 0.9743, 0.265, 0.5145], ["Sc", 0.3973, 0.3366, 0.6286], ["Sc", 0.9549, 0.988, 0.6377], ["Hf", 0.5101, 0.159, 0.7208], ["Sc", 0.7021, 0.4563, 0.5428], ["Sc", 0.3801, 0.8219, 0.3553], ["O", 0.8422, 0.5379, 0.242], ["Sc", 0.6455, 0.3577, 0.8267], ["O", 0.3004, 0.3641, 0.7024], ["Sc", 0.022, 0.895, 0.7527], ["O", 0.613, 0.2484, 0.2338], ["O", 0.8855, 0.2929, 0.3989], ["O", 0.1331, 0.0299, 0.8244], ["Sc", 0.6516, 0.4162, 0.2909], ["O", 0.8073, 0.7738, 0.7745], ["Sc", 0.6169, 0.707, 0.3584], ["Sc", 0.2932, 0.3102, 0.3325], ["O", 0.329, 0.9278, 0.4116], ["O", 0.5477, 0.3455, 0.7517], ["O", 0.3053, 0.0274, 0.5304], ["O", 0.7469, 0.2968, 0.5053], ["Sc", 0.6017, 0.9619, 0.8061], ["O", 0.2013, 0.8598, 0.8898], ["O", 0.1823, 0.5219, 0.4989], ["Sc", 0.3529, 0.5711, 0.6809], ["O", 0.4832, 0.6332, 0.7565], ["O", 0.8346, 0.7929, 0.3552], ["Sc", 0.8378, 0.6406, 0.4099], ["Sc", 0.0226, 0.9672, 0.3781], ["O", 0.7004, 0.7457, 0.4427], ["O", 0.943, 0.0987, 0.3636], ["O", 0.6768, 0.4756, 0.4576], ["Sc", 0.3946, 0.1041, 0.3566], ["O", 0.646, 0.0287, 0.4527], ["O", 0.2233, 0.1275, 0.3743], ["Sc", 0.1687, 0.0929, 0.5199], ["O", 0.4747, 0.6454, 0.8748], ["O", 0.0152, 0.9442, 0.5645], ["O", 0.434, 0.2195, 0.8659], ["O", 0.6567, 0.6002, 0.295], ["O", 0.0352, 0.9355, 0.2845], ["O", 0.1246, 0.5736, 0.8433], ["O", 0.855, 0.4782, 0.818], ["O", 0.0144, 0.4444, 0.2818], ["O", 0.226, 0.7915, 0.6329], ["Sc", 0.3261, 0.0167, 0.8326], ["Sc", 0.8657, 0.8487, 0.5038], ["Sc", 0.0028, 0.6834, 0.6216], ["O", 0.0799, 0.7457, 0.7764], ["O", 0.4828, 0.2076, 0.4377], ["O", 0.2981, 0.0152, 0.7491], ["Sc", 0.1234, 0.2628, 0.7496], ["Sc", 0.7604, 0.1165, 0.5335], ["Sc", 0.2954, 0.5306, 0.4264], ["Sc", 0.5947, 0.071, 0.2705], ["Sc", 0.4608, 0.3742, 0.461], ["O", 0.7774, 0.4497, 0.3583], ["O", 0.4564, 0.7473, 0.6275], ["O", 0.6108, 0.1515, 0.3519], ["Sc", 0.8887, 0.7288, 0.284], ["Sc", 0.1697, 0.3583, 0.5486], ["O", 0.7237, 0.9035, 0.535], ["O", 0.2074, 0.4943, 0.6131], ["O", 0.1491, 0.3832, 0.3705], ["O", 0.9611, 0.5439, 0.687], ["O", 0.2533, 0.3968, 0.8108], ["O", 0.662, 0.9284, 0.7322], ["O", 0.99, 0.3327, 0.7322], ["O", 0.5694, 0.1344, 0.8043], ["O", 0.3689, 0.8208, 0.5018], ["O", 0.7441, 0.8558, 0.6426], ["O", 0.9921, 0.679, 0.3407], ["Sc", 0.1548, 0.7542, 0.4594], ["Sc", 0.0021, 0.2493, 0.2964], ["Sc", 0.7007, 0.3035, 0.4211], ["O", 0.986, 0.8293, 0.6703], ["O", 0.4523, 0.2835, 0.3112], ["O", 0.2332, 0.617, 0.7357], ["O", 0.5612, 0.0423, 0.5702], ["Hf", 0.2935, 0.681, 0.5665], ["Sc", 0.9669, 0.456, 0.5149], ["O", 0.1645, 0.2521, 0.2681], ["Sc", 0.278, 0.8227, 0.7254], ["Sc", 0.4598, 0.0308, 0.4821], ["O", 0.9593, 0.5555, 0.4453], ["O", 0.7948, 0.1331, 0.2814], ["Sc", 0.6696, 0.7531, 0.7156], ["Hf", 0.0016, 0.5039, 0.3632], ["O", 0.0968, 0.6736, 0.5422], ["Sc", 0.6091, 0.6948, 0.5864], ["O", 0.5935, 0.8839, 0.3284], ["O", 0.8453, 0.1425, 0.6167], ["O", 0.0039, 0.0442, 0.4625], ["O", 0.2409, 0.3086, 0.4759], ["Hf", 0.0173, 0.5171, 0.7646], ["Sc", 0.032, 0.23, 0.4322], ["Hf", 0.7114, 0.725, 0.8519], ["O", 0.3884, 0.8448, 0.8052], ["O", 0.0289, 0.0698, 0.716], ["O", 0.423, 0.1788, 0.6465], ["Sc", 0.6482, 0.9925, 0.6526], ["O", 0.8697, 0.4608, 0.589], ["O", 0.6008, 0.5099, 0.8406], ["O", 0.695, 0.2078, 0.6863], ["O", 0.4972, 0.382, 0.5499], ["O", 0.8797, 0.7382, 0.8855], ["O", 0.4594, 0.9672, 0.6838], ["O", 0.0066, 0.8151, 0.447], ["O", 0.4515, 0.636, 0.5261], ["Sc", 0.3766, 0.9982, 0.6069], ["Sc", 0.8794, 0.3322, 0.6566], ["Sc", 0.4393, 0.4401, 0.7816], ["Sc", 0.3173, 0.6257, 0.8194], ["O", 0.2038, 0.2199, 0.5896], ["O", 0.4361, 0.4742, 0.3924], ["H", 0.8276, 0.5196, 0.2018], ["H", 0.5201, 0.2244, 0.221], ["H", 0.0913, 0.02, 0.2626], ["H", 0.9561, 0.4669, 0.257], ["H", 0.3895, 0.2535, 0.8917], ["H", 0.1802, 0.8995, 0.9226], ["H", 0.0791, 0.0142, 0.8588], ["H", 0.438, 0.5609, 0.8972]]}, "structure_after_r2scan": {"lattice_angstrom": [[11.0, 0.0, 0.0], [-5.5, 9.526, 0.0], [0.0, 0.0, 23.468]], "sites_fractional": [["Mo", 0.1235, 0.6345, 0.0627], ["S", 0.7879, 0.3009, 0.9961], ["S", 0.7895, 0.3029, 0.1293], ["Mo", 0.2863, 0.9659, 0.0626], ["S", 0.9576, 0.6355, 0.9955], ["S", 0.9585, 0.6378, 0.1275], ["Mo", 0.1214, 0.1355, 0.0639], ["S", 0.7847, 0.8018, 0.9976], ["S", 0.7898, 0.8014, 0.1309], ["Mo", 0.2878, 0.4673, 0.0649], ["S", 0.9535, 0.1337, 0.9974], ["S", 0.9561, 0.1367, 0.1308], ["Mo", 0.4549, 0.8019, 0.0653], ["S", 0.1232, 0.4671, 0.9967], ["S", 0.1206, 0.4679, 0.1305], ["Mo", 0.4541, 0.3008, 0.0631], ["S", 0.1201, 0.9693, 0.9972], ["S", 0.1206, 0.9672, 0.1296], ["Mo", 0.6213, 0.6348, 0.0648], ["S", 0.2878, 0.3022, 0.997], ["S", 0.2887, 0.3002, 0.1308], ["Mo", 0.788, 0.9687, 0.0649], ["S", 0.4538, 0.6347, 0.9999], ["S", 0.4546, 0.6343, 0.1319], ["Mo", 0.6215, 0.1354, 0.0636], ["S", 0.2911, 0.8006, 0.9966], ["S", 0.2864, 0.801, 0.1304], ["Mo", 0.7894, 0.4687, 0.0623], ["S", 0.454, 0.1331, 0.9968], ["S", 0.451, 0.1317, 0.1284], ["Mo", 0.9542, 0.8018, 0.0622], ["S", 0.6213, 0.4695, 0.9968], ["S", 0.6217, 0.4663, 0.1297], ["Mo", 0.9551, 0.3018, 0.0632], ["S", 0.6212, 0.9673, 0.9981], ["S", 0.6214, 0.9709, 0.1317], ["O", 0.2053, 0.6467, 0.3889], ["O", 0.7841, 0.6663, 0.5572], ["O", 0.5413, 0.5609, 0.6519], ["O", 0.3924, 0.9591, 0.2973], ["Sc", 0.5712, 0.8116, 0.4769], ["Sc", 0.7449, 0.0672, 0.3676], ["O", 0.7304, 0.9212, 0.8572], ["O", 0.4612, 0.7193, 0.4052], ["Sc", 0.0361, 0.7014, 0.8562], ["O", 0.9851, 0.2702, 0.5142], ["Sc", 0.4027, 0.3397, 0.6294], ["Sc", 0.9588, 0.9979, 0.6336], ["Hf", 0.5337, 0.1734, 0.7205], ["Sc", 0.7107, 0.4584, 0.5441], ["Sc", 0.3843, 0.8217, 0.3556], ["O", 0.8416, 0.533, 0.2423], ["Sc", 0.6698, 0.3779, 0.8257], ["O", 0.3139, 0.3694, 0.7052], ["Sc", 0.0299, 0.9106, 0.7498], ["O", 0.6086, 0.2407, 0.2329], ["O", 0.8907, 0.2924, 0.3984], ["O", 0.1143, 0.089, 0.8131], ["Sc", 0.6548, 0.4116, 0.292], ["O", 0.8227, 0.7871, 0.7753], ["Sc", 0.6188, 0.7021, 0.3599], ["Sc", 0.2982, 0.3105, 0.3317], ["O", 0.3339, 0.928, 0.4126], ["O", 0.5728, 0.3603, 0.7507], ["O", 0.3176, 0.036, 0.5323], ["O", 0.7561, 0.2999, 0.5062], ["Sc", 0.6344, 0.9794, 0.805], ["O", 0.204, 0.8997, 0.8838], ["O", 0.1906, 0.5293, 0.4984], ["Sc", 0.3629, 0.5775, 0.6816], ["O", 0.5004, 0.6447, 0.7564], ["O", 0.8376, 0.7903, 0.3561], ["Sc", 0.8428, 0.6397, 0.4106], ["Sc", 0.0264, 0.9666, 0.3781], ["O", 0.7034, 0.7423, 0.4435], ["O", 0.9457, 0.0974, 0.3638], ["O", 0.685, 0.4765, 0.4588], ["Sc", 0.3984, 0.1036, 0.3572], ["O", 0.6519, 0.0324, 0.4529], ["O", 0.2275, 0.1287, 0.3744], ["Sc", 0.1778, 0.0968, 0.5195], ["O", 0.504, 0.6679, 0.8781], ["O", 0.0246, 0.9472, 0.5634], ["O", 0.4661, 0.2334, 0.8673], ["O", 0.6605, 0.5961, 0.2963], ["O", 0.0367, 0.9331, 0.2844], ["O", 0.1502, 0.6006, 0.844], ["O", 0.8792, 0.4968, 0.8178], ["O", 0.0152, 0.4418, 0.2814], ["O", 0.2343, 0.8032, 0.6355], ["Sc", 0.3811, 0.028, 0.835], ["Sc", 0.8737, 0.8499, 0.5035], ["Sc", 0.0089, 0.6881, 0.6231], ["O", 0.0971, 0.7644, 0.7733], ["O", 0.4887, 0.2101, 0.4379], ["O", 0.3276, 0.0344, 0.7565], ["Sc", 0.1373, 0.2582, 0.7554], ["Sc", 0.7695, 0.1195, 0.5331], ["Sc", 0.3007, 0.5314, 0.426], ["Sc", 0.5977, 0.0667, 0.2717], ["Sc", 0.4706, 0.3794, 0.4613], ["O", 0.7815, 0.4494, 0.3595], ["O", 0.4618, 0.7514, 0.628], ["O", 0.6156, 0.1533, 0.352], ["Sc", 0.89, 0.7262, 0.2851], ["Sc", 0.1821, 0.3662, 0.5474], ["O", 0.7328, 0.9069, 0.5335], ["O", 0.2147, 0.4981, 0.614], ["O", 0.1542, 0.3824, 0.3696], ["O", 0.9792, 0.549, 0.6879], ["O", 0.2789, 0.4189, 0.8129], ["O", 0.6811, 0.935, 0.731], ["O", 0.011, 0.341, 0.7354], ["O", 0.6003, 0.1506, 0.8044], ["O", 0.3768, 0.8246, 0.5031], ["O", 0.7471, 0.8588, 0.64], ["O", 0.995, 0.6767, 0.3405], ["Sc", 0.1608, 0.7529, 0.4599], ["Sc", 0.0046, 0.2476, 0.2968], ["Sc", 0.7069, 0.3027, 0.4219], ["O", 0.978, 0.8283, 0.6707], ["O", 0.4544, 0.28, 0.3098], ["O", 0.254, 0.635, 0.7377], ["O", 0.5724, 0.0457, 0.5712], ["Hf", 0.3001, 0.6862, 0.5679], ["Sc", 0.9747, 0.4588, 0.5162], ["O", 0.1664, 0.2484, 0.2678], ["Sc", 0.2925, 0.8366, 0.7262], ["Sc", 0.4654, 0.0328, 0.4825], ["O", 0.9672, 0.5561, 0.4456], ["O", 0.7985, 0.1326, 0.281], ["Sc", 0.6859, 0.7574, 0.7138], ["Hf", 0.0058, 0.5037, 0.3631], ["O", 0.1043, 0.6781, 0.5438], ["Sc", 0.616, 0.6945, 0.5859], ["O", 0.5961, 0.8865, 0.3283], ["O", 0.8588, 0.1426, 0.6161], ["O", 0.0116, 0.0456, 0.4619], ["O", 0.2499, 0.3147, 0.4746], ["Hf", 0.0396, 0.5269, 0.7645], ["Sc", 0.0388, 0.2307, 0.4317], ["Hf", 0.7297, 0.74, 0.8527], ["O", 0.4187, 0.8636, 0.8094], ["O", 0.0504, 0.0841, 0.7068], ["O", 0.4388, 0.1886, 0.6481], ["Sc", 0.6581, 0.9956, 0.6517], ["O", 0.8796, 0.464, 0.591], ["O", 0.6165, 0.5234, 0.8392], ["O", 0.7154, 0.2144, 0.686], ["O", 0.5064, 0.3907, 0.5506], ["O", 0.8936, 0.7467, 0.8873], ["O", 0.4735, 0.9773, 0.6849], ["O", 0.0133, 0.8154, 0.4463], ["O", 0.4562, 0.6376, 0.5271], ["Sc", 0.389, 0.0064, 0.6083], ["Sc", 0.9021, 0.338, 0.6575], ["Sc", 0.4568, 0.4507, 0.7786], ["Sc", 0.3405, 0.6385, 0.8208], ["O", 0.2133, 0.2256, 0.5883], ["O", 0.4444, 0.478, 0.3913], ["H", 0.8147, 0.5102, 0.203], ["H", 0.5106, 0.2136, 0.2289], ["H", 0.0909, 0.0222, 0.2649], ["H", 0.9568, 0.4649, 0.2569], ["H", 0.4109, 0.2644, 0.8881], ["H", 0.153, 0.9477, 0.8931], ["H", 0.0768, 0.0861, 0.8508], ["H", 0.4696, 0.5731, 0.8916]]}, "definitions": "The barrier for holes is the channel's valence edge less the insulator's, and that for electrons is the insulator's conduction edge less the channel's. By our own rule, the glass's valence edge passes over one filled level for every 20 anions, which in oxides usually puts it 0.2 to 0.7 eV under the highest, and with nitrogen can put it further. Its conduction edge passes over up to as many empty levels that are spread over fewer than ten atoms.", "run_times": ["r²SCAN and HSE06 on the channel in our DFT code, 2 runs (3 to 12 atoms): 8 to 30 s each on 16 vCPUs (AMD EPYC, Intel Xeon).", "melt, quench and vibrations of the glass with PET-MAD, 6 runs (102 atoms): 848 to 882 s each on 4 vCPUs (Intel Xeon).", "r²SCAN relaxation of the glass in our DFT code, 6 runs (102 atoms): 96 to 300 s each on 16 vCPUs (AMD EPYC, Intel Xeon).", "levels of the glass in our DFT code, once with HSE06 and twice with dielectric-dependent PBE0, 6 runs (102 atoms): 408 to 604 s each on 16 vCPUs (AMD EPYC, Intel Xeon).", "melt and quench of the film with PET-MAD, 16 runs (132 atoms): 2,021 to 2,594 s each on 4 vCPUs (AMD EPYC).", "relaxation of the sheet on the film with PET-MAD and D3, 16 runs (168 atoms): 514 to 681 s each on 4 vCPUs (AMD EPYC).", "r²SCAN+rVV10 relaxation of the stack in our DFT code, 16 runs (168 atoms): 72 to 140 s each on 16 vCPUs (AMD EPYC, Intel Xeon)."]}